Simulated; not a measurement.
{"formula": "Ba3SrSb2O9", "space_group": "P-1", "property": "elastic stiffness", "method": {"name": "r²SCAN, from the stresses under strains of about 1% with the atoms relaxed, at 0 K", "program": "dft", "known_error": "In our tests of r²SCAN on semiconductors and insulators without moments, the bulk modulus was typically 6% from the measured one (167 crystals), and the shear modulus 4%, mostly too high (57)."}, "notes": ["The constants are the independent ones, in Voigt's notation, with x along a and y in the plane of a and b.", "The first three moduli are a polycrystal's, as Hill's means of Reuss's and Voigt's bounds, and they give the sound speeds and the Debye temperature. The hydrostatic bulk modulus is a single crystal's, in the limit of zero pressure. The minimum conductivity is Cahill's estimate of what vibrations alone would carry in the same solid fully disordered, at high temperature, and isn't the crystal's.", "An elastically stable crystal can still have unstable vibrations.", "The values leave out spin–orbit coupling.", "The remaining notes are on the crystal's structure and ground state.", "The gap in r²SCAN is typically 20 to 30% too narrow, by our tests."], "values": {"bulk_modulus_GPa": 94.2, "shear_modulus_GPa": 31.5, "young_modulus_GPa": 85.1, "poisson_ratio": 0.35, "elastically_stable": true, "elastic_constants_GPa": {"C11": 141, "C12": 60.7, "C13": 69.7, "C22": 146, "C23": 70.1, "C33": 164, "C44": 19.3, "C55": 31.3, "C66": 42.7, "C14": -6.1, "C15": 4.2, "C16": -2.2, "C24": 7.3, "C25": 3.0, "C26": -1.2, "C34": -1.0, "C35": -7.2, "C36": 1.8, "C45": 9.4, "C46": -0.6, "C56": 4.0}, "density_g_per_cm3": 5.99, "hydrostatic_bulk_modulus_GPa": 93.8, "bulk_modulus_bounds_GPa": [93.8, 94.7], "shear_modulus_bounds_GPa": [27.7, 35.4], "universal_anisotropy_index": 1.4, "bulk_over_shear_modulus": 2.99, "young_moduli_along_x_y_z_GPa": [96.3, 103, 112], "linear_compressibilities_along_x_y_z_per_TPa": [4.13, 3.84, 2.68], "longitudinal_sound_speed_km_per_s": 4.77, "transverse_sound_speed_km_per_s": 2.29, "mean_sound_speed_km_per_s": 2.58, "debye_temperature_K": 302, "minimum_lattice_thermal_conductivity_W_per_m_K": 0.81}, "structure": {"cell": {"a": 6.114, "b": 6.118, "c": 15.173, "alpha": 90.17, "beta": 91.99, "gamma": 119.79}, "sites": [["Ba", "2i", 0.0115, 1.005, 0.2498], ["Ba", "2i", 0.3087, 0.6465, 0.9067], ["Ba", "2i", 0.3567, 0.6781, 0.5976], ["Sr", "1a", 0, 0, 0], ["Sr", "1b", 0, 0, 0.5], ["Sb", "2i", 0.3087, 0.6493, 0.344], ["Sb", "2i", 0.3591, 0.6874, 0.1562], ["O", "2i", 0.0542, 0.5641, 0.2346], ["O", "2i", 0.0815, 0.327, 0.3939], ["O", "2i", 0.1761, 0.8421, 0.3981], ["O", "2i", 0.1774, 0.3999, 0.0767], ["O", "2i", 0.2756, 0.908, 0.0906], ["O", "2i", 0.3131, 0.1996, 0.891], ["O", "2i", 0.4151, 0.2602, 0.5713], ["O", "2i", 0.4378, 0.486, 0.2544], ["O", "2i", 0.5151, 0.9468, 0.2612]], "relaxed_in": "r²SCAN", "starting_structure": "a measured one from the Crystallography Open Database"}, "ground_state": {"method": "r²SCAN", "program": "dft", "energy_above_hull_meV_per_atom": 0, "magnetic_order": "none"}, "run_times": {"this_property": ["r²SCAN relaxation in a fixed cell for the elastic constants, 10 runs (30 atoms, 40 k-points): from 78 s (6 steps) to 9.7 min (7 steps) on 4 vCPUs, summing to 29 min.", "r²SCAN relaxation in a fixed cell for the elastic constants, 2 runs (30 atoms, 40 k-points): 29 s (7 steps) and 31 s (6 steps) on 16 vCPUs.", "r²SCAN relaxation in a fixed cell for the elastic constants (30 atoms, 40 k-points, 1 step): 3 s on one H100 GPU.", "Together these used 2.2 vCPU-hours and 3 s of an H100."]}}